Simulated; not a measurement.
{"formula": "CaMg2Zn2Ga2", "space_group": "R-3m", "property": "relaxed structure and formation energy", "method": {"name": "r²SCAN", "program": "dft", "known_error": "On alloys and other crystals with few anions or none in our tests, it missed measured formation enthalpies by 0.05 eV per atom and volumes by 1.5% on average. Its competing phases and elements may have used any of our builds. Put on one zero, their energies agreed within 0.13 meV per atom in nine of ten, but about one magnetic run in fifty ended in another state."}, "notes": ["A learned potential took the relaxation's first steps, and DFT finished it. No distortion of lower symmetry was looked for, except any that an order of spins or orbitals brings, so the crystal may be unstable against one.", "The hull is built from a list of measured and predicted phases of these elements, in the same method. Most of those were relaxed by a learned potential and then loosely by DFT, which in a few left the potential's cell as it was.", "The states at the Fermi level are averaged over about 0.1 eV.", "Our list of phases has no other structure of this formula, so none was compared."], "structure": {"cell": {"a": 4.35, "c": 25.686}, "sites": [["Ca", "3a", 0, 0, 0], ["Mg", "6c", 0, 0, 0.1343], ["Zn", "6c", 0, 0, 0.4147], ["Ga", "6c", 0, 0, 0.2515]], "relaxed_in": "r²SCAN", "before_relaxation": {"source": "a calculated one from the Alexandria database", "space_group": "R-3m", "cell": {"a": 4.399, "c": 25.72}, "sites": [["Ca", "3a", 0, 0, 0], ["Mg", "6c", 0, 0, 0.1352], ["Zn", "6c", 0, 0, 0.4141], ["Ga", "6c", 0, 0, 0.2527]]}}, "values": {"formation_energy_eV_per_atom": -0.314, "energy_above_hull_meV_per_atom": 15, "cohesive_energy_eV_per_atom": 2.33, "band_gap_eV": 0.0, "states_at_fermi_level_per_eV_per_atom": 0.23, "unenhanced_sommerfeld_coefficient_mJ_per_K2_per_mol_of_atoms": 0.54, "density_g_per_cm3": 4.25, "volume_Å3_per_atom": 20.04, "magnetic_order": "none", "dimensions_of_bonding": 3, "is_polar": false, "nearest_neighbours_Å": {"Zn–Ga": 2.51, "Mg–Ga": 2.85, "Ca–Zn": 3.27}, "neighbours": {"Ca": "6 Zn at 3.27 Å, 6 Ga at 3.27 Å and 2 Mg at 3.45 Å", "Mg": "4 Ga (3 at 2.85 and 1 at 3.01 Å), 3 Zn at 2.86 Å, 3 Mg at 3.01 Å and 1 Ca at 3.45 Å", "Zn": "3 Ga at 2.51 Å, 3 Mg at 2.86 Å and 3 Ca at 3.27 Å", "Ga": "3 Zn at 2.51 Å, 4 Mg (3 at 2.85 and 1 at 3.01 Å) and 3 Ca at 3.27 Å"}, "lowest_mixture_of_other_formulas": [{"formula": "MgZn2", "space_group": "P6_3/mmc", "share_of_atoms": 0.429, "formation_energy_eV_per_atom": -0.165, "structure_is_from": "the Materials Project"}, {"formula": "CaMg2Ga2", "space_group": "I4/mmm", "share_of_atoms": 0.357, "formation_energy_eV_per_atom": -0.363, "structure_is_from": "Alexandria"}, {"formula": "CaGa2", "space_group": "P6_3/mmc", "share_of_atoms": 0.214, "formation_energy_eV_per_atom": -0.601, "structure_is_from": "the Materials Project"}], "energy_above_that_mixture_meV_per_atom": 15}, "notes_on_the_results": {"notes": ["The formation energy is relative to fcc Ca, hcp Mg, hcp Zn and α-Ga.", "No moments survive from a start with parallel spins.", "Its electrons could fill whole bands, but these overlap the next by at least 1.61 eV."]}, "run_times": {"relaxation_and_ground_state": ["The learned potential PET-MAD, first guess at the structure, which DFT may not use (7 atoms): 18 s on 4 vCPUs (AMD EPYC).", "r²SCAN single point, 4 runs (7 atoms): from 7 s (256 k-points, light settings) to 13 s (256 k-points, spin-polarised, light settings) on 4 vCPUs (AMD EPYC), summing to 42 s.", "r²SCAN relaxation (7 atoms, 338 k-points, 5 steps): 17 s on 4 vCPUs (AMD EPYC).", "r²SCAN single point with band energies (7 atoms, 392 k-points, bands at 180 k-points): 21 s on 4 vCPUs (AMD EPYC).", "Together these used 6.5 vCPU-minutes."]}}